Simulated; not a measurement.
{"formula": "HfRh3", "space_group": "Pm-3m", "property": "relaxed structure and ground state", "method": {"name": "rev-vdW-DF2", "program": "VASP 6.6.1", "in_general": "The crystal is relaxed with density functional theory in VASP, a plane-wave PAW code, using rev-vdW-DF2, a nonlocal van der Waals functional, with spin. DFT starts from a learned potential's guess (PET-MAD or PET-OMat) where that lies near the starting structure, and from the starting structure too where the guess goes far. A few collinear magnetic orders are tried wherever a moment survives, and the relaxation keeps the starting symmetry unless such an order lowers it. All this is at 0 K, for perfectly ordered crystals, without zero-point energy, spin–orbit coupling or a Hubbard U. VASP gives the energies, forces and stresses, and our own optimiser moves the atoms and the cell, with the stress corrected for the finite cutoff."}, "structure": {"cell": {"a": 3.919}, "sites": [["Hf", "1a", 0, 0, 0], ["Rh", "3c", 0, 0.5, 0.5]], "relaxed_in": "rev-vdW-DF2", "starting_structure": "a measured one from the Crystallography Open Database", "before_relaxation": {"space_group": "Pm-3m", "cell": {"a": 3.911}, "sites": [["Hf", "1a", 0, 0, 0], ["Rh", "3c", 0, 0.5, 0.5]]}}, "values": {"volume_Å3_per_atom": 15.04, "density_g_per_cm3": 13.44, "formation_energy_eV_per_atom": -0.752, "band_gap_eV": 0.0, "magnetic_order": "none"}, "measured": ["Measured at an unlisted temperature: a = 3.911 Å (Transactions of the American Institute of Mining, Metallurgical and Petroleum Engineers 215, 976, 1959; COD 1537856). The relaxed volume is 0.6% larger."], "notes_on_the_results": {"notes": ["Relaxed HfRh₃: space group Pm-3m, 4 atoms in the primitive cell, 15.04 Å³ per atom, 13.44 g/cm³", "Neighbours: Hf has 12 Rh at 2.77 Å [cuboctahedron]. Rh has 4 Hf at 2.77 Å and 8 Rh at 2.77 Å [cuboctahedron]. The shortest Hf–Hf distance is 3.92 Å.", "Formation energy: −0.752 eV per atom, from hcp Hf (space group P6_3/mmc) and fcc Rh (space group Fm-3m).", "Magnetism: no moments. No lower state came from starting with parallel spins.", "Band gap (rev-vdW-DF2): none, so it is a metal. The density of states at the Fermi level, averaged over about 0.1 eV, is 0.87 per eV per atom."]}, "run_times": {"this_calculation": ["VASP, rev-vdW-DF2 single point, 3 runs (4 atoms, light settings): from 13 s (5×5×5 k-mesh, spin-polarised) to 35 s (500 k-points, spin-polarised) on 16 vCPUs, summing to 80 s.", "The learned potential PET-OMat, finite-difference Hessian to precondition DFT's relaxation, 2 runs (4 atoms): 6 to 8 s each on 4 vCPUs (AMD EPYC).", "VASP, rev-vdW-DF2 relaxation, 2 runs (4 atoms, 3 steps): 47 s (500 k-points) and 2.1 min (2,048 k-points) on 16 vCPUs (AMD EPYC).", "VASP, rev-vdW-DF2 single point with band energies (4 atoms, 686 k-points, bands at 85 k-points): 57 s on 16 vCPUs (AMD EPYC).", "Together these used 84 vCPU-minutes."]}}